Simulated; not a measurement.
{"material": "HfO2 with Ce on 6.25% of the cation sites, as a (001) film at +2% biaxial strain", "series": ["Fluorite oxides with 2 Ce on cation sites, in a cell of 32 formula units, as a (001) film at +2% strain: the host changes", "HfO2 with 2 X on cation sites, in a cell of 32 formula units, as a (001) film at +2% strain: the element X changes", "HfO2 with 2 Ce on cation sites, in a cell of 32 formula units, as a (001) film: the strain changes", "HfO2 with n Ce on cation sites, in a cell of 32 formula units, as a (001) film at +2% strain: the number n changes"], "method": "Plane-wave PAW DFT in our DFT code, with static nuclei, in a neutral periodic cell of 32 formula units, Hf30Ce2O64. Structures were searched with the learned potential PET-MAD, which also proposed the steps, and relaxed on r²SCAN+rVV10's forces at the k-point (¼, ¼, ¼). Values in r²SCAN, PBEsol and LDA are each relaxed again in that functional, on its own lattice, and HSE06's are single points on the r²SCAN+rVV10 structures. Energies, gaps and charges are taken on four k-points that include Γ, after a search for lower electronic states, which also tries spin in the main method, and in the others if the gap is narrow. A gap is between the last filled and the first empty level there, a defect's included. The smooth cutoff is centred at 570 eV, or 510 eV in HSE06. The film is a bulk cell with no surfaces, whose plane is held at this strain from the same composition's stress-free polar phase (positive is tensile). It can stretch and shear out of that plane. The polar phase's long axis is a, its polar and spacer layers alternate along b, and its polar axis is c. Space groups are those of the pure oxides. Each phase was tested for a plateau by relaxing its atoms further, towards 0.001 eV/Å, and then its cell if they moved, and any fall of over 0.5 meV per formula unit was kept. The cations are in one fixed quasi-random arrangement. Coordinations are Hoppe's effective ones, with their weighted bond lengths. The search for the tetragonal phase leans against forms in which Hf and Zr lose their eighth bond, and of two searches for a sevenfold phase, one that keeps it whole is preferred to one that half collapses. Each rival phase is clamped to the same plane, in the lowest of the orientations that fit it best. The polar phase has the film's named orientation, and is listed again in its own lowest one, which is the fair match for its rivals. Lattices are in the first one's axes. The orientations that are tried follow the pure phase's shape and symmetry, so with dopants or vacancies an untried one can lie lower. The other methods keep the main one's orientations, which needn't be their lowest, as the functionals differ in how far they favour a denser one. A phase that wasn't found may last in an orientation that fits less well. Two cells' levels are lined up by the mean electrostatic potential at their O atoms. There is no vibrational, surface or interface energy.", "known_errors": ["The checks against measurements give mean differences, for r²SCAN+rVV10 unless another method is named. Our marks were set beforehand. A value's is in brackets, and changes between compositions or stresses have to be within 50% of their size, with 80% going the right way.", "The polar phase's lattice constants, against measured ones of HfO2 with Ce, Y or Zr and of ZrO2: 0.6% off on 16 values (mark 1%). This met our marks.", "The HSE06 gap, against a film of Hf0.5Zr0.5O2: 6% too high on 1 value (mark 10%). This met our marks.", "The tetragonal phase's energy over the monoclinic's at 0 K, against the heats of that change in hot HfO2 and ZrO2: 28% too high on 2 values (mark 30%); the change is 98% off. This missed our marks.", "Whether the dopants with which one lab found a high remanent polarisation (Y, La, Sr, Ba, Nd, Sm and Er) favour polar over monoclinic HfO2, at 6.25%, more than those with a low one (Al, Ga, In, Mg, Co and Ni): 42 of 42 pairs go the right way. This met our marks. The order within either group wasn't tested.", "Which way HfO2's phases move with more Y, Sr, Ba, Mg or Ce, against experiment: 5 of 6 go the right way. This met our marks. The wrong one is Mg's.", "Other dopants weren't checked, nor the effects of vacancies or strain.", "VASP's r²SCAN+rVV10 differs by 6% on 23 energies (of 36 meV per formula unit on average).", "In undoped crystals, on 33 energies (of 47 meV per formula unit on average), the differences from the RPA are 6% for r²SCAN+rVV10, 33% for r²SCAN, 13% for PBEsol, 35% for LDA and 50% for HSE06.", "A doped cell's stress-free phases are searched twice, the second time harder. So a lower form may remain.", "Another quasi-random arrangement of the dopants changed 84 energies between phases by 24% on average, and 28 meV per formula unit at most."], "doubts": ["Some of these results are doubtful; see the notes after them."], "energy_over_the_polar_phase_meV_per_formula_unit": {"monoclinic (P2₁/c)": {"r²SCAN+rVV10": -60.7, "r²SCAN": -78.8, "PBEsol": -77.6, "LDA": -66.4, "HSE06": -83.2, "methods_agree_on_the_sign": "yes"}, "antipolar orthorhombic (Pbca)": {"r²SCAN+rVV10": -20.8, "r²SCAN": -13.9, "PBEsol": -17.8, "LDA": -21.9, "HSE06": -9.5, "methods_agree_on_the_sign": "yes"}, "tetragonal (P4₂/nmc)": {"r²SCAN+rVV10": 0.0, "HSE06": -21.4, "methods_agree_on_the_sign": "too close to tell among these, but there is no value in r²SCAN, PBEsol and LDA"}, "non-polar orthorhombic (Pbcn)": {"r²SCAN+rVV10": 119.1, "r²SCAN": 80.1, "PBEsol": 111.4, "LDA": 164.5, "HSE06": 48.8, "methods_agree_on_the_sign": "yes"}, "best-oriented polar": {"r²SCAN+rVV10": -13.0, "r²SCAN": -13.2, "PBEsol": -11.8, "LDA": -11.4, "HSE06": -10.7, "methods_agree_on_the_sign": "yes"}}, "lowest_of_these": {"r²SCAN+rVV10": "monoclinic", "r²SCAN": "monoclinic", "PBEsol": "monoclinic", "LDA": "monoclinic", "HSE06": "monoclinic"}, "changes": {"from": "HfO2 with Ce on 6.25% of the cation sites, as a (001) film at 0% biaxial strain", "the monoclinic (P2₁/c) phase's energy over that of the polar phase in the film's named orientation, in meV per formula unit": {"r²SCAN+rVV10": -38.4, "r²SCAN": -41.7, "PBEsol": -38.7, "LDA": -38.8, "HSE06": -39.3, "methods_agree_on_the_sign": "yes"}, "the antipolar orthorhombic (Pbca) phase's energy over that of the polar phase in the film's named orientation, in meV per formula unit": {"r²SCAN+rVV10": -7.4, "r²SCAN": -4.7, "PBEsol": -7.1, "LDA": -9.1, "HSE06": -3.0, "methods_agree_on_the_sign": "yes"}, "the tetragonal (P4₂/nmc) phase's energy over that of the polar phase in the film's named orientation, in meV per formula unit": {"r²SCAN+rVV10": -71.8, "HSE06": -89.4, "methods_agree_on_the_sign": "yes among these, but there is no value in r²SCAN, PBEsol and LDA", "note": "The other case's record lists a doubt on this."}, "the non-polar orthorhombic (Pbcn) phase's energy over that of the polar phase in the film's named orientation, in meV per formula unit": {"r²SCAN+rVV10": 38.0, "r²SCAN": 40.2, "PBEsol": 34.2, "HSE06": 38.6, "methods_agree_on_the_sign": "yes among these, but there is no value in LDA", "note": "The other case's record lists a doubt on this."}, "the best-oriented polar phase's energy over that of the polar phase in the film's named orientation, in meV per formula unit": {"r²SCAN+rVV10": -13.0, "r²SCAN": -13.2, "PBEsol": -11.8, "LDA": -11.4, "HSE06": -10.7, "methods_agree_on_the_sign": "yes"}, "the polar phase's gap, in eV": {"r²SCAN+rVV10": -0.11, "r²SCAN": -0.1, "PBEsol": -0.09, "LDA": -0.11, "HSE06": -0.14, "methods_agree_on_the_sign": "yes"}, "the polar phase's last filled and first empty levels, in eV": {"HSE06": [-0.03, -0.18]}}, "phases": {"polar orthorhombic (Pca2₁)": {"search": "PET-MAD relaxed 17 starts, of which 17 kept this phase, and r²SCAN+rVV10 refined 1.", "r²SCAN+rVV10": {"a_b_c_A": [5.357, 5.147, 5.013], "angles_deg": [89.7, 90.0, 90.0], "volume_per_cation_site_A3": 34.56, "by_element": {"Ce": {"coordination": 6.7, "bond_A": 2.279, "bader_charge_e": 2.42}, "Hf": {"coordination": 6.6, "bond_A": 2.145, "bader_charge_e": 2.73}, "O": {"coordination": 3.3, "bond_A": 2.151, "bader_charge_e": -1.36}}, "mean_anion_shifts_from_fluorite_A": {"tetragonal_along_a": 0.372, "polar_along_c": 0.259, "antipolar_along_c": 0.269}, "mean_stress_in_the_plane_GPa": 8.5, "rms_shift_from_the_pure_phase_A": 0.08}, "r²SCAN": {"a_b_c_A": [5.374, 5.159, 5.033], "angles_deg": [89.7, 90.0, 90.0]}, "PBEsol": {"a_b_c_A": [5.352, 5.146, 5.009], "angles_deg": [89.7, 90.0, 90.0]}, "LDA": {"a_b_c_A": [5.304, 5.106, 4.96], "angles_deg": [89.7, 90.0, 90.0]}, "gap_eV": {"r²SCAN+rVV10": 2.27, "r²SCAN": 2.24, "PBEsol": 2.0, "LDA": 2.05, "HSE06": 3.87}}, "monoclinic (P2₁/c)": {"search": "PET-MAD relaxed 18 starts, of which 18 kept this phase, and r²SCAN+rVV10 refined 2.", "r²SCAN+rVV10": {"a_b_c_A": [5.357, 5.147, 5.144], "angles_deg": [90.0, 99.5, 90.0], "volume_per_cation_site_A3": 34.97, "by_element": {"Ce": {"coordination": 6.6, "bond_A": 2.244, "bader_charge_e": 2.41}, "Hf": {"coordination": 6.7, "bond_A": 2.127, "bader_charge_e": 2.72}, "O": {"coordination": 3.4, "bond_A": 2.134, "bader_charge_e": -1.35}}, "mean_stress_in_the_plane_GPa": -0.1}, "r²SCAN": {"a_b_c_A": [5.374, 5.159, 5.156], "angles_deg": [90.0, 99.5, 90.0]}, "PBEsol": {"a_b_c_A": [5.352, 5.146, 5.143], "angles_deg": [90.0, 99.7, 90.0]}, "LDA": {"a_b_c_A": [5.304, 5.106, 5.1], "angles_deg": [90.0, 99.8, 90.0]}, "gap_eV": {"r²SCAN+rVV10": 2.44, "r²SCAN": 2.41, "PBEsol": 2.16, "LDA": 2.22, "HSE06": 4.07}, "last_filled_and_first_empty_levels'_shifts_from_the_polar_phase_eV": {"HSE06": [0.07, 0.28]}}, "antipolar orthorhombic (Pbca)": {"search": "PET-MAD relaxed 18 starts, of which 18 kept this phase, and r²SCAN+rVV10 refined 1.", "r²SCAN+rVV10": {"a_b_c_A": [5.357, 5.147, 4.944], "volume_per_cation_site_A3": 34.08, "by_element": {"Ce": {"coordination": 6.8, "bond_A": 2.275, "bader_charge_e": 2.41}, "Hf": {"coordination": 6.8, "bond_A": 2.151, "bader_charge_e": 2.73}, "O": {"coordination": 3.4, "bond_A": 2.154, "bader_charge_e": -1.36}}, "mean_stress_in_the_plane_GPa": 7.7}, "r²SCAN": {"a_b_c_A": [5.374, 5.159, 4.96]}, "PBEsol": {"a_b_c_A": [5.352, 5.146, 4.943]}, "LDA": {"a_b_c_A": [5.304, 5.106, 4.9]}, "gap_eV": {"r²SCAN+rVV10": 2.45, "r²SCAN": 2.39, "PBEsol": 2.16, "LDA": 2.23, "HSE06": 4.04}, "last_filled_and_first_empty_levels'_shifts_from_the_polar_phase_eV": {"HSE06": [-0.11, 0.07]}}, "tetragonal (P4₂/nmc)": {"search": "PET-MAD relaxed 1 start, of which 0 kept this phase, and r²SCAN+rVV10 refined 1.", "r²SCAN+rVV10": {"a_b_c_A": [5.357, 5.147, 5.126], "angles_deg": [90.0, 81.4, 90.0], "volume_per_cation_site_A3": 34.93, "by_element": {"Ce": {"coordination": 6.6, "bond_A": 2.249, "bader_charge_e": 2.41}, "Hf": {"coordination": 6.5, "bond_A": 2.121, "bader_charge_e": 2.72}, "O": {"coordination": 3.3, "bond_A": 2.13, "bader_charge_e": -1.35}}, "mean_stress_in_the_plane_GPa": 0.2, "rms_shift_from_the_pure_phase_A": 0.41, "share_of_Hf_and_Zr_with_eight_bonds_of_those_that_vacancies_allow": 0.0}, "gap_eV": {"r²SCAN+rVV10": 2.57, "HSE06": 4.17}, "last_filled_and_first_empty_levels'_shifts_from_the_polar_phase_eV": {"HSE06": [-0.08, 0.22]}}, "non-polar orthorhombic (Pbcn)": {"search": "PET-MAD relaxed 19 starts, of which 17 kept this phase, and r²SCAN+rVV10 refined 1.", "r²SCAN+rVV10": {"a_b_c_A": [5.357, 5.147, 5.526], "volume_per_cation_site_A3": 38.09, "by_element": {"Ce": {"coordination": 5.9, "bond_A": 2.259, "bader_charge_e": 2.44}, "Hf": {"coordination": 5.9, "bond_A": 2.11, "bader_charge_e": 2.75}, "O": {"coordination": 2.9, "bond_A": 2.116, "bader_charge_e": -1.36}}, "mean_stress_in_the_plane_GPa": 11.4}, "r²SCAN": {"a_b_c_A": [5.374, 5.159, 5.551]}, "PBEsol": {"a_b_c_A": [5.352, 5.146, 5.531]}, "LDA": {"a_b_c_A": [5.304, 5.106, 5.463], "angles_deg": [90.0, 90.6, 90.0]}, "gap_eV": {"r²SCAN+rVV10": 2.18, "r²SCAN": 2.11, "PBEsol": 1.93, "LDA": 2.03, "HSE06": 3.81}, "last_filled_and_first_empty_levels'_shifts_from_the_polar_phase_eV": {"HSE06": [-0.16, -0.21]}}, "best-oriented polar": {"search": "PET-MAD relaxed 18 starts, of which 18 kept this phase, and r²SCAN+rVV10 refined 2.", "r²SCAN+rVV10": {"a_b_c_A": [5.357, 5.147, 4.986], "angles_deg": [89.7, 90.0, 90.0], "volume_per_cation_site_A3": 34.37, "by_element": {"Ce": {"coordination": 6.7, "bond_A": 2.273, "bader_charge_e": 2.42}, "Hf": {"coordination": 6.6, "bond_A": 2.141, "bader_charge_e": 2.73}, "O": {"coordination": 3.3, "bond_A": 2.147, "bader_charge_e": -1.36}}, "mean_stress_in_the_plane_GPa": 6.3}, "r²SCAN": {"a_b_c_A": [5.374, 5.159, 5.003], "angles_deg": [89.7, 90.0, 90.0]}, "PBEsol": {"a_b_c_A": [5.352, 5.146, 4.983], "angles_deg": [89.7, 90.0, 90.0]}, "LDA": {"a_b_c_A": [5.304, 5.106, 4.939], "angles_deg": [89.7, 90.0, 90.0]}, "gap_eV": {"r²SCAN+rVV10": 2.31, "r²SCAN": 2.28, "PBEsol": 2.03, "LDA": 2.08, "HSE06": 3.93}, "last_filled_and_first_empty_levels'_shifts_from_the_polar_phase_eV": {"HSE06": [-0.01, 0.06]}}}, "r²SCAN+rVV10_structure_of_the_polar_phase": {"cell_A": [[10.713, 0.0, 0.0], [0.0, 10.294, 0.0], [-0.001, 0.05, 10.027]], "fractional_positions": {"Ce": "0.0099 0.0009 0.0041; 0.2404 0.5020 0.2526", "Hf": "0.0155 0.0083 0.5001; 0.9813 0.2446 0.2533; 0.9824 0.2442 0.7513; 0.0137 0.5090 0.9975; 0.0142 0.5078 0.5033; 0.9837 0.7393 0.2510; 0.9851 0.7394 0.7453; 0.2374 0.0085 0.2530; 0.2346 0.0083 0.7478; 0.2652 0.2386 0.9942; 0.2664 0.2404 0.5026; 0.2340 0.5075 0.7517; 0.2686 0.7421 0.0009; 0.2676 0.7468 0.5033; 0.5165 0.0068 0.9982; 0.5173 0.0095 0.5001; 0.4850 0.2400 0.2468; 0.4843 0.2432 0.7504; 0.5164 0.5072 0.9985; 0.5160 0.5101 0.4994; 0.4869 0.7466 0.2506; 0.4847 0.7429 0.7502; 0.7341 0.0095 0.2492; 0.7334 0.0075 0.7488; 0.7632 0.2461 0.0005; 0.7653 0.2435 0.5003; 0.7331 0.5089 0.2506; 0.7329 0.5075 0.7476; 0.7650 0.7386 0.9974; 0.7661 0.7446 0.4995", "O": "0.1409 0.1428 0.1268; 0.1115 0.1428 0.3744; 0.1376 0.1407 0.6226; 0.1186 0.1484 0.8695; 0.0608 0.4058 0.1746; 0.1745 0.4035 0.4411; 0.0643 0.4111 0.6837; 0.1837 0.4101 0.9322; 0.1303 0.6503 0.1199; 0.1100 0.6444 0.3789; 0.1389 0.6418 0.6243; 0.1117 0.6391 0.8710; 0.0741 0.9063 0.1944; 0.1862 0.9130 0.4357; 0.0670 0.9083 0.6800; 0.1885 0.9039 0.9228; 0.3890 0.1025 0.1231; 0.3644 0.1121 0.3742; 0.3888 0.1100 0.6233; 0.3637 0.1061 0.8722; 0.3212 0.3296 0.1703; 0.4254 0.3512 0.4192; 0.3164 0.3410 0.6789; 0.4322 0.3423 0.9254; 0.3954 0.6160 0.1210; 0.3697 0.6190 0.3799; 0.3883 0.6088 0.6265; 0.3622 0.6084 0.8747; 0.3191 0.8426 0.1784; 0.4333 0.8487 0.4264; 0.3199 0.8432 0.6781; 0.4355 0.8412 0.9272; 0.6352 0.1432 0.1238; 0.6126 0.1433 0.3744; 0.6385 0.1423 0.6242; 0.6100 0.1411 0.8738; 0.5656 0.4089 0.1760; 0.6799 0.4086 0.4280; 0.5663 0.4077 0.6756; 0.6801 0.4084 0.9251; 0.6397 0.6421 0.1245; 0.6138 0.6439 0.3743; 0.6376 0.6426 0.6238; 0.6127 0.6418 0.8737; 0.5717 0.9086 0.1763; 0.6829 0.9089 0.4256; 0.5680 0.9084 0.6767; 0.6851 0.9078 0.9264; 0.8794 0.1174 0.1300; 0.8614 0.1089 0.3766; 0.8889 0.1098 0.6246; 0.8549 0.1159 0.8709; 0.8140 0.3456 0.1782; 0.9295 0.3444 0.4276; 0.8169 0.3440 0.6757; 0.9314 0.3415 0.9288; 0.8854 0.6087 0.1233; 0.8614 0.6103 0.3734; 0.8861 0.6091 0.6228; 0.8609 0.6021 0.8724; 0.8249 0.8500 0.1690; 0.9323 0.8426 0.4285; 0.8176 0.8431 0.6759; 0.9304 0.8273 0.9211"}}, "notes_on_the_results": {"doubts": ["The cell that is listed as tetragonal is so only on average. It has distorted with the cell's own period, and only 0% of the Hf and Zr that could have eight bonds keep them. An undistorted tetragonal phase would lie higher.", "In r²SCAN, the tetragonal phase distorted past our own limits for counting it as that phase. It ended 0.42 Å rms from the pure tetragonal phase, with 12 atoms over 0.7 Å from its sites, and 29% of the way to the antipolar phase.", "In PBEsol, the tetragonal phase distorted past our own limits for counting it as that phase. It ended 0.43 Å rms from the pure tetragonal phase, with 13 atoms over 0.7 Å from its sites, and 29% of the way to the antipolar phase.", "In LDA, the tetragonal phase distorted past our own limits for counting it as that phase. It ended 0.42 Å rms from the pure tetragonal phase, with 11 atoms over 0.7 Å from its sites, and 29% of the way to the antipolar phase."]}, "run_times": ["one phase's search with PET-MAD, and its r²SCAN+rVV10 relaxations in our DFT code, 10 runs (96 atoms): 197 to 519 s each on 4 vCPUs (AMD EPYC).", "tighter r²SCAN+rVV10 relaxations of the phases in our DFT code, 7 runs (96 atoms): 58 to 199 s each on 8 vCPUs (AMD EPYC, Intel Xeon).", "one phase's r²SCAN+rVV10 relaxations in our DFT code as a clamped film, with starts and steps from PET-MAD, 6 runs (96 atoms): 135 to 604 s each on 8 vCPUs (AMD EPYC, Intel Xeon).", "r²SCAN+rVV10 single points in our DFT code, with a search for lower electronic states and Bader charges (96 atoms): 4,167 s on 8 vCPUs (Intel Xeon).", "the phases, bands and saddle relaxed again in r²SCAN, in our DFT code, with steps from PET-MAD (96 atoms): 4,603 s on 8 vCPUs (Intel Xeon).", "tighter r²SCAN relaxations of the phases in our DFT code (96 atoms): 354 s on 8 vCPUs (Intel Xeon).", "r²SCAN single points in our DFT code, with a search for lower electronic states (96 atoms): 1,264 s on 8 vCPUs (Intel Xeon).", "the phases, bands and saddle relaxed again in PBEsol, in our DFT code, with steps from PET-MAD (96 atoms): 3,251 s on 8 vCPUs (Intel Xeon).", "tighter PBEsol relaxations of the phases in our DFT code (96 atoms): 333 s on 8 vCPUs (Intel Xeon).", "PBEsol single points in our DFT code, with a search for lower electronic states (96 atoms): 992 s on 8 vCPUs (Intel Xeon).", "the phases, bands and saddle relaxed again in LDA, in our DFT code, with steps from PET-MAD (96 atoms): 2,352 s on 8 vCPUs (Intel Xeon).", "tighter LDA relaxations of the phases in our DFT code (96 atoms): 260 s on 8 vCPUs (Intel Xeon).", "LDA single points in our DFT code, with a search for lower electronic states (96 atoms): 761 s on 8 vCPUs (Intel Xeon).", "HSE06 single points in our DFT code, with a search for lower electronic states (96 atoms): 6,988 s on 16 vCPUs (AMD EPYC).", "HSE06 single points in our DFT code, with a search for lower electronic states (96 atoms): 57 s on one H100."]}